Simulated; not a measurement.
{"formula": "Nd(IO3)3", "space_group": "P2_1/c", "property": "point defect", "of": {"defect": "Ca on Nd's site"}, "method": {"name": "r²SCAN supercell at one k-point, searched from several starting structures in PBEsol, relaxed in VASP, given its energies by single points in our DFT code, corrected for its size, and set against HSE06's band edges", "program": "VASP 6.6.1 for the supercells' structures, with our DFT code for their energies, our DFT code for the band edges and the permittivity, and pydefect 0.10.1 for the correction", "known_error": "Twenty-four acceptors' levels were 0.26 eV from measured ones on average, and mostly too deep; formation energies were 0.5 eV off for Schottky and Frenkel pairs, nearly all in halides, and a like calculation of neutral oxygen vacancies was 0.8 eV off. All those tests but the oxygen vacancies' had VASP's energies for the supercells, and not our DFT code's. The cells weren't relaxed again in our DFT code, which would usually change the energies only slightly."}, "notes": ["Charges from +3 to −1 were calculated, in a supercell of 104 atoms whose images lie 10.7 Å apart. There, at one mean-value k-point, away from Γ, VASP relaxed 15 defect structures with PBEsol, and then, with r²SCAN, the best at each charge that the defect held. A relaxation stops, often at its first step in the second functional, once it is predicted to gain under 4 meV more in the first or 8 meV in the second, and that gain is counted. One that runs out of steps may have up to 50 meV left. The size correction (after Kumagai and Oba) uses a static permittivity of 8.8 to 15.2 by axis.", "This Ca has no valence electron left to give once the defect's charge is −1, so at +1 the further holes are on the host's atoms. Only the nearest neighbours are listed, so longer bonds may be left out. HSE06 often makes so wide a gap too narrow, by a few tenths of an eV or, in the widest, by over 2 eV, so levels may lie further from one edge or both than is given, and one just inside the true gap may be missed. The edges' error also passes into the formation energies of charged states, and of those with a shallow or localised carrier.", "The remaining notes are on the crystal's structure and ground state.", "Nd is calculated as trivalent, with its 4f electrons held in the core, so their moment and levels are left out. Its PAW file is pslibrary's, regenerated with an added f projector that was set by agreement with VASP.", "The gap in r²SCAN is usually too narrow, but the 4f levels that are left out, above all Pr's and Tb's, can really lie inside a wide gap, and make the real one narrower still.", "The ground state's values with spin–orbit coupling are our DFT code's without it, plus the changes that VASP finds in r²SCAN, since our DFT code can't add it with our PAW files that hold 4f electrons in the core."], "caution": "Some of these results are doubtful; see the notes after them.", "values": {"host_band_gap_eV": 4.91, "stable_charges": [1, -1], "transition_levels": [{"charges": "+1/-1", "above_valence_band_eV": 1.08, "below_conduction_band_eV": 3.82}], "formation_energy_with_fermi_level_at_valence_band_top_eV": {"+1": null, "-1": 2.68}, "formation_energy_with_fermi_level_in_mid_gap_eV": 0.23, "growth_for_these_energies": {"chemical_potentials_from_elements_at_0_K_eV": {"Ca": -7.42, "Nd": -9.66}, "in_equilibrium_with": ["I₂ gas at 1000 K and 1 bar", "solid Nd₃IO₈ (structure by analogy)", "solid Ca(IO₃)₂ from the Materials Project"]}}, "structure": {"cell": {"a": 8.866, "b": 5.947, "c": 16.839, "beta": 114.56}, "sites": [["Nd", "4e", 0.1396, 0.2313, 0.0996], ["I", "4e", 0.0703, 0.1863, 0.3507], ["I", "4e", 0.3591, 0.6393, 0.5225], ["I", "4e", 0.4168, 0.5916, 0.801], ["O", "4e", 0.0609, 0.0528, 0.703], ["O", "4e", 0.0931, 0.0894, 0.458], ["O", "4e", 0.0952, 0.609, 0.67], ["O", "4e", 0.1349, 0.5975, 0.4911], ["O", "4e", 0.3338, 0.5892, 0.8829], ["O", "4e", 0.3428, 0.1834, 0.2548], ["O", "4e", 0.3595, 0.0859, 0.9471], ["O", "4e", 0.3702, 0.5003, 0.1329], ["O", "4e", 0.4028, 0.0304, 0.1194]], "relaxed_in": "r²SCAN", "starting_structure": "a calculated one from the Materials Project"}, "ground_state": {"method": "r²SCAN", "program": "our DFT code", "energy_above_hull_meV_per_atom": 0, "magnetic_order_without_4f_moments": "none"}, "notes_on_the_results": {"notes": ["Aligned by the mean electrostatic potential, HSE06's valence-band top lies 0.66 eV below r²SCAN's, and its conduction-band bottom 0.35 eV above r²SCAN's, whose gap is 3.90 eV with the supercell's settings. These values leave out spin–orbit coupling, which narrows the ground state's gap by 0.09 eV. The 4f electrons of Nd are held in the core, so any band edge, level or trapping that they would bring is left out. Unless it is said below, a deep level stays put while those edges move, so its depth changes by that edge's shift.", "The formation energies and levels are from single points in our DFT code with r²SCAN, at the same k-point, on the structures that VASP relaxed: the perfect cell's and the defect's at charges of +1, 0 and −1, and also as the trapped hole distorts it. The elements' energies are our DFT code's too, as the chemical potentials are. The structures, the spins, the orbitals that decide which states count and the relaxation that follows a capture are VASP's. So are r²SCAN's own gap and band edges above. Any other structure's energy is VASP's, plus the two codes' difference at the nearest of those charges. Our DFT code holds the 4f electrons of Nd in the core too, with an f projector that was set by agreement with VASP.", "The level (+1/−1) takes more than one electron at once (negative U), and there the charge 0 lies 0.19 eV higher with its hole self-trapped (and its self-interaction taken out).", "At a charge of −1, it has 9 O at 2.41 to 2.93 Å, where Nd had 9 O at 2.41 to 2.84 Å. At a charge of +1, it has 8 O at 2.35 to 2.79 Å, where Nd had 9 O at 2.41 to 2.84 Å (of which 1 O is now 2.91 Å away), and lies 0.3 Å off the site, and one O atom has moved 1.2 Å off its site, and two O have formed a bond of 1.46 Å.", "By these energies the crystal can't form from I₂ and O₂ at 1000 K and 1 bar (−1.06 eV for I and −1.10 eV for O), so the growth that needs the least of those gases is taken, whether or not it is the best. The competing phases have Nd only as trivalent, so a real phase with another valence could raise the defect's least cost.", "The following capture's numbers are only for information, and aren't settled, since one of its two states is never stable. At a charge of 0 the defect can capture an electron from the conduction-band bottom, which frees 4.01 eV. The atoms then move, by 5.2 amu^½ Å in mass-weighted distance, and give 1.61 eV to phonons, so the emission peaks at 2.40 eV. Of that relaxation, 0.27 eV is the correction for the cell's size, mostly for the ions' polarisation beyond it. The motion and its forces are only those within the cell. By the forces that set off that motion, the phonons' mean energy is 49 meV, and so the Huang–Rhys factor is 33. That makes the band 0.66 eV wide at half its height in the cold, and 0.77 eV at 300 K. The two states' parabolas cross 0.89 eV up, which is the classical barrier to capture without light. Any error in HSE06's gap passes into these energies. This capture is at the level (0/−1), 0.90 eV above the valence-band top and 4.01 eV below the conduction-band bottom. That isn't among the levels above, since the state at a charge of 0 misses being stable by 0.19 eV where it comes nearest. In that state the hole traps itself. 62% of its orbital is on one O, with 24% on another O nearby. The first O's bond to I, of 1.81 Å, lengthens by 0.06 Å, and its bond to Ca, of 2.50 Å, lengthens by 0.52 Å. The angle between those two bonds closes from 108° to 98°.", "With the Fermi level at the valence-band top, the formation energy is 1.78 eV at a charge of 0. By these runs that charge is never stable.", "With the Fermi level less than 2.23 eV below the conduction-band bottom its energy is below zero, so it would form until it had pushed the Fermi level back.", "With two or more holes, this defect may have a lower structure than the search found, since two O atoms can then bond, and not every pair was tried. So the values that this is likeliest to change aren't given, and the others are for the structures that were found."]}, "run_times": {"this_property": ["Our DFT code, r²SCAN single point (52 atoms, 12 k-points): 10 s on 16 vCPUs (AMD EPYC).", "Our DFT code, HSE06 single point with band energies (52 atoms, 8 k-points, bands at 2 k-points): 5.0 min on 32 vCPUs (Intel Xeon).", "Our DFT code, r²SCAN single point with band energies (52 atoms, 30 k-points, bands at 4 k-points): 18 s on 16 vCPUs (Intel Xeon).", "Our DFT code, r²SCAN DFPT Γ-point phonons, permittivity and Born charges with their ground state (52 atoms, 12 k-points, 48-point k-mesh for the field's response in a reduced basis): 86 min on 16 vCPUs (AMD EPYC).", "pydefect, finite-size charge corrections, 25 runs: 2 to 6 s each on 4 vCPUs, summing to 71 s.", "Our DFT code, r²SCAN single point, 5 runs (104 atoms, 1 k-point): from 36 s (spin-polarised) to 2.2 min (charged cell) on 16 vCPUs (Intel Xeon), summing to 5.3 min.", "Our DFT code, r²SCAN single point with band energies (52 atoms, 30 k-points, bands at 12 k-points): 95 s on 16 vCPUs (Intel Xeon).", "Its runs, timed or not, include those on the perfect crystal, and any on an element, but not those behind its hull of competing phases."]}}